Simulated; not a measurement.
{"formula": "CaAu(SeO3)2", "space_group": "C2/c", "property": "magnetic ground state among collinear orders", "method": {"name": "r²SCAN", "program": "dft", "known_error": "On insulators without a U in our tests, it told rightly whether a magnet has a net moment or is an antiferromagnet in 124 of 135, missed measured ordered moments by 0.4 μB on average, and gave an order to 9 of 22 that really have none. Its competing phases and elements may have used any of our builds. Put on one zero, their energies agreed within 0.13 meV per atom in nine of ten, but about one magnetic run in fifty ended in another state."}, "notes": ["The moments are spins alone, and a site's is that within a sphere whose radius is about 0.4 of its atom's shortest bond.", "A label such as O1 counts that element's sites, in the structure's order.", "The values with spin–orbit coupling rest on a further run, with no atom moved and the spins started along c. All the others leave it out."], "caution": "Some of these results are doubtful; see the notes after them.", "structure": {"cell": {"a": 7.769, "b": 5.279, "c": 14.976, "beta": 92.55}, "sites": [["Ca", "4e", 0, 0.0724, 0.25], ["Au", "4a", 0, 0, 0], ["Se", "8f", 0.1341, 0.5024, 0.1084], ["O", "8f", -0.0315, 0.2101, 0.878], ["O", "8f", 0.0419, 0.2988, 0.4023], ["O", "8f", 0.2008, 0.4332, 0.2127]], "relaxed_in": "r²SCAN", "starting_structure": "a calculated one from the Open Quantum Materials Database"}, "values": {"magnetic_order": "antiferromagnetic", "kind_of_order_is_decided_in_this_method": true, "net_moment_μB_per_formula_unit": 0.0, "site_moments_μB": {"Au": [0.47, -0.47], "O1": [0.08, -0.08], "O2": [0.11, -0.11]}, "with_spin_orbit": {"sizes_of_spin_moments_μB": {"Au": 0.46}}, "without_it_on_the_same_k_points": {"sizes_of_spin_moments_μB": {"Au": 0.47}}, "list_of_orders": [{"order": "spins opposed in half of the Au–Au pairs at 4.70 Å and half at 7.49 Å", "energy_meV_per_magnetic_atom": -15.5}, {"order": "the ground state's order (spins opposed in half of the Au–Au pairs at 4.70 Å and all at 7.49 Å)", "energy_meV_per_magnetic_atom": -15.5}, {"order": "spins opposed in half of the Au–Au pairs at 4.70 Å and none at 7.49 Å", "energy_meV_per_magnetic_atom": -15.5}, {"order": "spins opposed in all of the Au–Au pairs at 4.70 Å and none at 7.49 Å", "energy_meV_per_magnetic_atom": -0.4}, {"order": "parallel spins", "energy_meV_per_magnetic_atom": 0}]}, "ground_state": {"method": "r²SCAN", "program": "dft", "energy_above_hull_meV_per_atom": 88}, "notes_on_the_results": {"notes": ["By their coarse meshes of k-points, the list's energies can be several meV off.", "Spins are opposed in half of the Au–Au pairs at 4.70 Å and in all at 5.28 Å.", "This is the lowest state found from 16 collinear starts. The list's distances and energies, per Au, are from rougher runs with fewer k-points, on the structure relaxed from parallel spins. With the full k-points, and relaxed only where that promised a gain, this state lies 15.5 meV per Au below parallel spins. Relaxing this order promised next to no gain, so its structure is the one to which the parallel start relaxed. The list leaves out further states, from −0.4 up.", "Without a U, the gap in r²SCAN of a compound with moments on an open d shell can be several times too narrow."]}}